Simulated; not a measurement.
{"formula": "NdMo6S8", "space_group": "R-3", "property": "relaxed structure and formation energy", "method": {"name": "r²SCAN", "program": "our DFT code", "known_error": "On compounds of trivalent lanthanides with 4f in the core in our tests, it missed measured volumes by 1.5% and five formation enthalpies by 0.1 eV per atom on average. Its competing phases and elements may have used one too. Put on one zero, their energies agreed within 0.13 meV per atom in nine of ten, but about one magnetic run in fifty ended in another state."}, "notes": ["A learned potential took the relaxation's first steps, and DFT finished it. No distortion of lower symmetry was looked for, except any that an order of spins or orbitals brings, so the crystal may be unstable against one.", "The hull is built from a list of measured and predicted phases of these elements, in the same method. Most of those were relaxed by a learned potential and then loosely by DFT, which in a few left the potential's cell as it was.", "The states at the Fermi level are averaged over about 0.1 eV.", "A label such as S1 counts that element's sites, in the structure's order.", "Our list of phases has no other structure of this formula, so none was compared.", "Nd is calculated as trivalent, with its 4f electrons held in the core, so their moment and levels are left out. Its PAW file is pslibrary's, regenerated with an added f projector that was set by agreement with VASP.", "Holding 4f in the core leaves false steps in formation energy from one lanthanide to the next. The energy above the hull mostly cancels these steps. A frozen 4f shell overstates the lanthanides' contraction. In our r²SCAN tests against measured cells, insulators' volumes were typically 2% too large with Pr or Nd and 1 to 2% too small with Dy to Tm, against 0.5% too large with Y, La or Lu."], "values": {"formation_energy_eV_per_atom": -1.082, "energy_above_hull_meV_per_atom": 0, "band_gap_eV": 0.0, "states_at_fermi_level_per_eV_per_atom": 0.4, "unenhanced_sommerfeld_coefficient_mJ_per_K2_per_mol_of_atoms": 0.93, "density_g_per_cm3": 5.82, "volume_Å3_per_atom": 18.57, "magnetic_order_without_4f_moments": "none", "dimensions_of_bonding": 3, "is_polar": false, "nearest_neighbours_Å": {"Mo–S": 2.4, "Nd–S": 2.79}, "neighbours": {"Nd": "8 S (2 at 2.79 and 6 at 3.04 Å) [NdS₈ cube]", "Mo": "5 S at 2.40 to 2.61 Å and 5 Mo (2 at 2.65, 2 at 2.69 and 1 at 3.27 Å)", "S1": "3 Mo at 2.40 Å and 1 Nd at 2.79 Å", "S2": "4 Mo at 2.44 to 2.61 Å and 1 Nd at 3.04 Å"}, "lowest_mixture_of_other_formulas": [{"formula": "MoS2", "space_group": "P6_3/mmc", "share_of_atoms": 0.65, "formation_energy_eV_per_atom": -0.977, "structure_is_from": "the Materials Project"}, {"formula": "Mo", "share_of_atoms": 0.183}, {"formula": "Nd2S3", "space_group": "Pnma", "share_of_atoms": 0.167, "formation_energy_eV_per_atom": -2.39, "structure_is_from": "the Materials Project"}], "energy_above_that_mixture_meV_per_atom": -48}, "measured": ["Measured: band gap 0 eV (Chevrel phase, a metal, no gap)."], "structure": {"cell": {"a": 9.166, "c": 11.486}, "sites": [["Nd", "3a", 0, 0, 0], ["Mo", "18f", 0.016, 0.1743, 0.4038], ["S", "6c", 0, 0, 0.2429], ["S", "18f", 0.0015, 0.3763, 0.2507]], "relaxed_in": "r²SCAN", "before_relaxation": {"source": "a calculated one from the Materials Project", "space_group": "R-3", "cell": {"a": 9.163, "c": 11.491}, "sites": [["Nd", "3a", 0, 0, 0], ["Mo", "18f", 0.0161, 0.1746, 0.4037], ["S", "6c", 0, 0, 0.2431], ["S", "18f", 0.0011, 0.3763, 0.2505]]}}, "notes_on_the_results": {"notes": ["The formation energy is relative to double hcp Nd, bcc Mo and orthorhombic S₈.", "The relaxed crystal is itself among the listed phases, one from the Materials Project, and the Materials Project or the COD lists a sample in its space group.", "No lower state came from starting with parallel spins.", "Its Fermi level lies about 0.2 eV below a gap of about 1.0 eV, with 1 hole between them for every 15 atoms."]}, "run_times": {"relaxation_and_ground_state": ["The learned potential PET-OMat, first guess at the structure, which DFT may not use (15 atoms): 10 s on 4 vCPUs (AMD EPYC).", "Our DFT code, r²SCAN single point, 2 runs (15 atoms): 13 s (112 k-points, light settings) and 16 s (32 k-points, spin-polarised) on 4 vCPUs (AMD EPYC).", "Our DFT code, r²SCAN single point, 3 runs (15 atoms): from 7 s (112 k-points, spin-polarised, light settings) to 11 s (432 k-points) on 16 vCPUs (AMD EPYC), summing to 26 s.", "Our DFT code, r²SCAN relaxation (15 atoms, 128 k-points, 6 steps): 14 s on 16 vCPUs (AMD EPYC).", "Our DFT code, r²SCAN single point with band energies (15 atoms, 196 k-points, bands at 136 k-points): 9 s on 16 vCPUs (AMD EPYC).", "Together these used 16 vCPU-minutes."]}}